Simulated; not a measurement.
{"formula": "Ce2Co15Al2", "space_group": "R-3m", "property": "magnetocrystalline anisotropy and orbital moments", "method": {"name": "r²SCAN with spin–orbit coupling, in the projected form, by second variation, summed by tetrahedra, without the spins' canting", "program": "dft", "known_error": "On 20 ferromagnetic metals in our tests, given their measured structures and orders, it had the measured easy direction for 16 and the anisotropy constant within a factor of two for 10, but another order can reverse its sign. r²SCAN has no unique form for spins that can tilt. On 60 random magnets with small cells, in the DFT code but with smearing, older PAW data and coarser k-meshes, the spin–orbit part in its multicollinear form, which we trust less, differed from the projected form's by a median of 21%, and had the other sign for 6."}, "notes": ["The anisotropy field is 2K/M, the magnetic hardness is √(K/μ₀M²), and the bound on the energy product is for a coercivity as large as that field.", "The anisotropy is for 0 K, and includes the dipolar energy. We haven't tested the orbital moments against measurements.", "The remaining notes are on the crystal's structure and ground state.", "r²SCAN leaves the 4f electron of trivalent Ce at the Fermi level, which can make an insulator a metal. A partly filled 4f shell has several states in r²SCAN, and a calculation can end in one that is up to 0.1 eV per atom above the lowest. r²SCAN puts the magnetic metals Cr, Fe and Co too low in energy beside many of their compounds, so one that has been made can seem unstable, most of all where that element is among its competing phases.", "r²SCAN can give a metal moments that are too large, or that the real one lacks, and can choose the wrong order."], "structure": {"cell": {"a": 8.33, "c": 12.33}, "sites": [["Ce", "6c", 0, 0, 0.3561], ["Co", "9d", 0.5, 0, 0.5], ["Co", "18f", 0.2829, 0, 0], ["Co", "18h", 0.1674, 0.8326, 0.1848], ["Al", "6c", 0, 0, 0.1052]], "relaxed_in": "r²SCAN", "starting_structure": "a calculated one from the Materials Project"}, "values": {"anisotropy_constant_MJ_per_m3": 0.86, "anisotropy_energy_meV_per_magnetic_atom": 0.078, "easy_axis": "c", "direction_is_clear_of_the_k_point_error": true, "anisotropy_field_T": 2.1, "magnetic_hardness_parameter": 1.01, "bound_on_the_energy_product_kJ_per_m3": 210, "spin_magnetisation_T": 1.03, "orbital_moments_μB": {"spins along c": {"Ce": -0.271, "Co1": 0.072, "Co2": 0.097, "Co3": 0.097, "Al": -0.002}, "spins along a": {"Ce": -0.27, "Co1": 0.079, "Co2": 0.08, "Co3": 0.092, "Al": -0.003}}}, "ground_state": {"method": "r²SCAN", "program": "dft", "energy_above_hull_meV_per_atom": 44, "magnetic_order": "ferrimagnetic"}, "notes_on_the_results": {"notes": ["In the calculated order, spins are parallel out to 2.59 Å, and opposed in all of the Ce–Co3 pairs at 2.85 Å and in all of the Ce–Co2 pairs at 3.02 Å. An element's sites are numbered as they come in the structure. The real crystal's pattern can be another.", "Spin–orbit coupling is added to the collinear state by second variation. In r²SCAN the spin moments within atomic spheres are Ce −0.82, Co1 1.76, Co2 1.83, Co3 1.71, Al −0.07 μB. The magnetic atoms are taken to be those of Ce, Co1, Co2 and Co3.", "The easy axis is c. Spins at right angles to it, along a, cost 0.078 meV per magnetic atom more, so K = 0.86 MJ/m³, to within about 0.11 from the k-points and how they are summed.", "In meV per magnetic atom, the energy along a less that along c is made of +0.087 from spin–orbit coupling in second variation with smearing, −0.020 from removing the smearing and +0.010 from the dipolar fields between the atoms (without a sample's shape). Half the change in each element's spin–orbit energy is Ce +0.020, Co +0.068, Al +0.000. That splits what two elements cause together equally between them, and would add up to the first part if second order were exact.", "Orbital moments are means over a site's atoms, projected on orthogonalised (Löwdin) atomic orbitals, in second variation, and positive where parallel to the atom's spin.", "The dipolar part is summed over the spin density of the run without spin–orbit coupling. It leaves out each atom's field on itself, taking an atom to be all the points that lie nearest to it. With touching spheres as the atoms, it would be +0.011 meV per magnetic atom, in place of +0.010.", "In its projected form, r²SCAN sees the spin density only along the direction that is being tested, so a tilt of the spins away from that direction has no exchange field. Symmetry lets the spins cant when they lie along some of these directions. The projected form leaves out the energy of that canting, which can exceed the whole anisotropy, and reverse its sign.", "The finest k-mesh has 4,725 points. The directions' energies are summed on it by tetrahedra, which have no smearing but converge more slowly with the k-mesh. The density, the spin and orbital moments and the elements' shares have a Gaussian smearing of 0.1 eV. The PAW data and the cutoff, of 561 eV, are the defaults of the DFT code."]}, "run_times": {"this_property": ["r²SCAN single point (19 atoms, 175 k-points, spin-polarised): 37 s on 8 vCPUs (Intel Xeon).", "NumPy and SciPy, dipolar sum over the spin density: 12 s on 8 vCPUs (Intel Xeon).", "r²SCAN single point with force-theorem magnetic anisotropy, continued from the converged state, 2 runs (19 atoms, 175 k-points, spin-polarised): 6.8 min (1,400-point k-mesh for the non-self-consistent bands) and 16 min (4,725-point k-mesh for the non-self-consistent bands) on 8 vCPUs (Intel Xeon).", "Together these used 3.1 vCPU-hours."]}}